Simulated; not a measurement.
{"formula": "KSb", "space_group": "P2_1/c", "property": "point defect", "of": {"defect": "K vacancy", "site": ["K", "4e", 0.2403, 0.6675, 0.5325]}, "method": {"name": "HSE06 supercell at one k-point, with the atoms held where r²SCAN+rVV10 left them after a search in PBEsol, and corrected for its size", "program": "VASP 6.6.1, with our DFT code for the band gap and the permittivities, and pydefect 0.10.1 for the correction"}, "notes": ["Charges from +3 to −1 were calculated, in a supercell of 48 atoms whose images lie 10.0 Å apart. There, at one mean-value k-point, away from Γ, VASP relaxed twelve defect structures with PBEsol, and then, with r²SCAN+rVV10, the best at each charge that the defect held. A relaxation stops, often at its first step in the second functional, once it is predicted to gain under 4 meV more in the first or 8 meV in the second, and that gain is counted. One that runs out of steps may have up to 50 meV left. The size correction (after Kumagai and Oba) uses a static permittivity of 8.4 to 12.5 by axis. Of two sites it is on the one that is lowest at a charge of +1, by 0.13 eV in PBEsol. Its other charges were started only there, and on another site its levels may differ.", "The remaining notes are on the crystal's structure and ground state.", "Without spin–orbit coupling, a narrow gap in r²SCAN+rVV10 of a compound of Sb, Te, Hg or Tl can be too wide as well as too narrow."], "caution": "Some of these results are doubtful; see the notes after them.", "structure": {"cell": {"a": 7.149, "b": 6.932, "c": 13.352, "beta": 115.02}, "sites": [["K", "4e", 0.2205, 0.0992, 0.3313], ["K", "4e", 0.2403, 0.6675, 0.5325], ["Sb", "4e", 0.3175, 0.1677, 0.6217], ["Sb", "4e", 0.3207, 0.5995, 0.2869]], "relaxed_in": "r²SCAN+rVV10", "starting_structure": "a measured one from the Crystallography Open Database"}, "values": {"host_band_gap_eV": 1.23, "stable_charges": [0, -1], "transition_levels": [{"charges": "0/-1", "above_valence_band_eV": null, "below_conduction_band_eV": null}]}, "ground_state": {"method": "r²SCAN+rVV10", "program": "our DFT code", "energy_above_hull_meV_per_atom": 0, "magnetic_order": "none"}, "notes_on_the_results": {"notes": ["VASP then ran HSE06 on three of the defect's structures and on the perfect cell, with the atoms held. Those are the states that were stable in r²SCAN or might become so, and the hybrid hasn't tested any other charge. The valence-band top is the perfect cell's highest level, moved by r²SCAN's step from its k-point to the true top, and the gap of 1.2 eV is HSE06's by our DFT code. These values leave out spin–orbit coupling, which narrows the ground state's gap by 0.03 eV.", "A carrier is widely spread in the hybrid. In so small a cell its exchange with itself and the size correction then make its level too deep, so that isn't settled. In our tests such acceptors came out 0.15 to 0.35 eV deeper than measured.", "As the Fermi level rises through the gap, the defect's charge goes from 0 to −1. (0/−1) isn't settled, and came out 0.21 eV above the valence-band top and 1.02 eV below the conduction-band bottom. No positive state was found to be stable in the gap (though the crossing (+1/0) lies only 0.13 eV inside the valence band).", "Counting from the valence-band top, the study from r²SCAN+rVV10's energies, in the same gap, has (0/−1) at 0.09 eV.", "At a charge of 0, with one unpaired electron and 50% of the atoms' spin on three Sb, its 6 nearest Sb (at first 3.56 to 3.81 Å away) move by under 0.05 Å on average, and its 3 nearest K (at first 3.85 to 3.98 Å away) move by 0.2 to 0.5 Å inwards. At a charge of −1, its 6 nearest Sb (at first 3.56 to 3.81 Å away) move about 0.05 Å outwards, and its 3 nearest K (at first 3.85 to 3.98 Å away) move by 0.2 to 0.4 Å inwards.", "At a charge of 0 a carrier has a wide orbital, which in so small a cell gains up to 0.07 eV too much by exchange with itself, so it may be bound that much less.", "The remaining notes are on the crystal's structure and ground state.", "Learned potentials relaxed some other structures of this formula and put them higher, and DFT didn't calculate them, so one may still be lower."], "on_the_method": {"known_error": "This sort of defect wasn't checked systematically, but donors' levels deeper than 0.1 eV were 0.3 eV from measured ones on average, and anion vacancies' 0.5 eV."}}, "run_times": {"this_property": ["Our DFT code, r²SCAN single point (16 atoms, 18 k-points): 23 s on 4 vCPUs (Intel Xeon).", "Our DFT code, r²SCAN single point (16 atoms, 72 k-points): 11 s on 16 vCPUs (AMD EPYC).", "Our DFT code, r²SCAN single point with band energies, 3 runs (16 atoms, 48 k-points): from 7 s (bands at 33 k-points) to 18 s (bands at 91 k-points) on 16 vCPUs (AMD EPYC), summing to 34 s.", "Our DFT code, HSE06 single point with band energies (16 atoms, 24 k-points, bands at 4 k-points): 3.6 min on 32 vCPUs (AMD EPYC).", "Our DFT code, r²SCAN single point with band energies (16 atoms, 36 k-points, bands at 4 k-points): 18 s on 4 vCPUs (AMD EPYC).", "Our DFT code, r²SCAN DFPT Γ-point phonons, permittivity and Born charges with their ground state (16 atoms, 48 k-points, further k-points of its own for the field's response): 3.0 min on 16 vCPUs (AMD EPYC).", "pydefect, finite-size charge corrections, 13 runs: 2 to 4 s each on 4 vCPUs, summing to 38 s.", "Its runs, timed or not, include those on the perfect crystal, and the semilocal search for the defect's structures."]}}